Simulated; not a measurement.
{"title": "Selective deposition: HfCl₄ [hafnium tetrachloride] on a layer of the inhibitor HBpin [pinacolborane] on amorphous Si₃N₄ with 4.3 NH₂ and 4.3 NH per nm²", "layer": {"each_molecule_binds_by": "HBpin + H* → BC₆H₁₂O₂* + H₂", "molecules_in_the_full_cell": 2, "molecules_per_nm2": 1.7, "note": "The layer is taken as given here, whether or not it would form and last at a process's temperature."}, "notation": "A star marks what is bound to the surface, and an inhibitor's group is written as its formula in square brackets.", "series": [{"series": "Selective deposition: HfCl₄ [hafnium tetrachloride] on a layer of HBpin [pinacolborane] on each surface", "what_changes": "the surface"}, {"series": "Selective deposition: each precursor on a layer of HBpin [pinacolborane] on amorphous Si₃N₄ with 4.3 NH₂ and 4.3 NH per nm²", "what_changes": "the precursor"}, {"series": "Selective deposition: HfCl₄ [hafnium tetrachloride] on a layer of each inhibitor on amorphous Si₃N₄ with 4.3 NH₂ and 4.3 NH per nm²", "what_changes": "the inhibitor"}], "method": {"slab": "The slab was cut from a glass that learned NEP potentials quenched from the melt, and that r²SCAN+rVV10 relaxed to zero stress. Its lower part is held, and the cut bonds there are capped with H. The learned PET-MAD-S 1.6 annealed both the glass and the slab's top, and r²SCAN+rVV10 then chose among several forms. Learned potentials proposed the layer's packing. For this record DFT relaxed all but the 39 held atoms of the slab's 145 (B₂Si₃₁C₁₂H₅₀N₄₆O₄), in a periodic cell of 10.73 by 10.87 Å at 87° (1.16 nm²) that is 27.5 Å high. Those atoms and that height are the full layer's.", "dft": "Plane-wave PAW DFT, with a cutoff of 540 eV (around which the plane waves fade out), the Γ point alone, Gaussian smearing of 0.01 eV and a dipole correction. Each gas is one molecule in a box, at the same cutoff. Structures were converged on r²SCAN+rVV10's own forces, to 0.05 eV/Å, or at worst 0.1, unless a doubt says otherwise, by our optimiser, in which a learned potential only chooses the next point. Each energy is then a single point with a search for lower electronic states, magnetic ones included. The values in HSE06-D3(BJ), optB88-vdW, rev-vdW-DF2 and ωB97M-V are such single points on r²SCAN+rVV10's structures, and not those methods' own minima or saddles.", "search": "The structures were proposed by the potential PET-MAD (PET-MAD-S 1.6, learned from r²SCAN without spin), with D3(BJ) added. For binding, the whole precursor was dropped on the layer from up to 32 starts, and the lowest were briefly annealed with the layer. A reaction's own start counts as bound too, unless the potential's way in to it has a hump that would hinder it. A lower start behind such a hump is noted, or listed as a reaction if it binds by over 1.8 eV. Each search's energies count from the lowest, in DFT, of a few forms of the layer alone, among them any lower one that it had itself made. These reactions were searched, unless a note says otherwise: the sort that is fastest on the clean face and up to two others, at the roomiest places that the layer leaves, and the likeliest of a few sorts of attack on the inhibitor. For each, the precursor was lowered into the layer from up to 32 starts, held with its bonds half made, and annealed. The lowest structures were climbed to saddles, or scanned along those bonds. Where the top was low, the precursor was also drawn back out by stages, to look for a higher point on its way in. DFT then converged the best path's top and its products, but didn't follow the path between them. A saddle has a negative curvature in DFT along the reacting bonds, and may have soft unstable motions besides. Where none was reached, the top is a structure that springs held, without the springs' energy, which can lie above or below the true saddle. Where the way in has a top too, the values are for the one whose free energy at 500 K is estimated to be higher, and each rate takes whichever is higher by its own method and temperature. A second learned potential also annealed some of the best structures, and its structure is used where DFT found that clearly lower. A lower pose or path, or another reaction altogether, may exist.", "states": "All of these are r²SCAN+rVV10's, unless a key names another method. An atom's number is its place in the cell, and a bonded neighbour is any atom within about 1.3 times the sum of the covalent radii, which at a saddle can be a mere contact. Energies count from the surface before the step, with any arriving gas far away. A slab's gap and edges are those of the whole thin slab at its k-points, surface states and underside included, so they aren't the material's own. The dipole is the whole cell's, and is positive where its positive end is on top. The room above a site is the mean distance to the inhibitors' nearest heavy atom from points 1.5, 3 and 4.5 Å above it, each counted up to 6 Å. Positions are those of the precursor and the atoms that hold it, with the vacuum along +z.", "rates": "Rates are by transition-state theory, from each named method's energies on r²SCAN+rVV10's structures, with a value for each temperature. The spread is the range of the methods' logarithms. rev-vdW-DF2 and optB88-vdW are close kin, so their agreement shows little. Gases are ideal, with their translation, rigid rotation, symmetry number and spin. Calculated vibrations are r²SCAN+rVV10's harmonic ones, of the whole molecule and of the surface's light atoms that it engages. A small imaginary one counts as real, and any under 50 cm⁻¹ is raised to that. Vibrations from the clean face are r²SCAN+rVV10's harmonic ones for the same sort of state without the inhibitor, so they leave out any entropy that crowding takes. Estimated vibrations come from a rule of ours, which turns a gas's rigid motions into soft vibrations and is fitted to calculated ones, so their prefactors are only typical ones. On 919 calculated states, most of them outside that fit, it misses the free energy's thermal part by 12% on average (about 13-fold in a rate at 280 °C), and by far more with bulky ligands, so it's shifted to match a like calculated state where there is one. Every site is taken to cover 0.2 nm², to match the calculated one, to ignore its neighbours and to trap each molecule that strikes it while it's empty. Desorption follows from that by detailed balance. “At once” marks a constant over kT/h, about 10¹³ s⁻¹, where this theory fails and no spread is given. A reaction's rate is how fast an unreacted site is converted for good, if that were its only reaction. A product can fall back until its by-product leaves, or until a further step uses it up, which is assumed to take a second. Only the time that a site spends unreacted is counted, so a rate can exceed that step's. The rate includes the wait for a molecule, so it can't exceed the collisions, and methods that all reach that limit may still differ on the barrier. Tunnelling, other conformers and a weakly bound molecule's free gliding are left out, so the spread isn't the whole error. These are single steps on an ideal face, and not rates of growth."}, "known_errors": ["This method's transition states missed our check against measurements: r²SCAN+rVV10 put 18 of 19, mostly of small molecules on silicon and metals, lower against the gas than experiments do, and was off by 0.38 eV on average (76% of their mean size, or 3.7 decades in a rate at 250 °C), and rev-vdW-DF2 by 0.30 eV (59%). A second check judged r²SCAN+rVV10's mean errors by pass marks that we fixed beforehand. Its measurements are mostly of small molecules, and its desorptions mostly of weakly bound ones, near 200 K. The 55 free-energy barriers to desorption from metals were 22% off, mostly too high, which passes, but is no better than guessing one value for all (rev-vdW-DF2 was 30% off, mostly too low, and misses). Without Au and Ag r²SCAN+rVV10's error is 32%, which would miss. The 31 on bare oxides and graphite were 18% off, which passes (rev-vdW-DF2 was 29% off, and misses). The 20 prefactors of desorption were 1.5 decades off, mostly too high, which only just passes, but is no better than guessing one value for all. The 16 free-energy barriers to a first reaction on metals were 26% off, mostly too low, which misses (rev-vdW-DF2 was 26% off, mostly too low, and misses). The 14 free-energy barriers to a layer's decomposition on metals were 51% off, mostly too high, which misses, and is no better than guessing one value for all (rev-vdW-DF2 was 50% off, and misses). The worst was four times too high, in a perfect layer that left its fragments no free site, and 3 more layers gave no value. The 10 chances that a precursor reacts at a collision were 4.2 decades off, too high in 8, which misses, and is no better than guessing one value for all (rev-vdW-DF2 was 4.0 decades off, too high in 8, and misses). About half of those references are our estimates from the dose that saturates a face, whereas the calculation is for its best site. The 12 chances that H₂ or CH₄ reacts at a collision with a metal were 1.6 decades off, too high in 12, which passes (rev-vdW-DF2 was 1.0 decades off, too high in 10, and passes). The 43 full layers' densities were 27% off, which misses. On metals the outcome was right for 42 of 43 molecules that react on heating, and 18 of 27 that leave whole, which misses. Another 5 of its slowest cases hadn't ended. No rate was checked for a precursor of Mo, Ru or Hf, on a native oxide, or for any precursor on a layer.", "The layer is one packing in a small periodic cell, on an ideal slab, and a missing molecule repeats in every cell. A real layer has a range of gaps, and boundaries and dirt, and can spread aside to make room. A co-reactant can also change it, as by hydrolysing a silane's remaining ligands. So these numbers don't say whether a real film grows. No barrier in a layer has been checked against a measurement.", "Forty cases on layers were searched again, from another seed and with twice the effort. In r²SCAN+rVV10, 76 bound states moved by 0.06 eV on average (5% of the binding), and three were lower by 0.2 to 0.9 eV. 126 reactions' tops moved by 0.15 eV (13% of their mean distance from the gas's level): 12 were lower by 0.2 to 1.3 eV, and 14 higher by 0.2 to 1.0. So the fastest rate at 250 °C moved over a hundredfold on 17 of 75 faces. Both searches share their potentials and their rules for sites, and can miss the same path.", "Outside the rates, energies are electronic ones, extrapolated to no smearing, with no zero-point, thermal or entropy terms and no spin–orbit coupling. They hold for this slab and coverage, and the slab's size wasn't varied for this case.", "These are calculated steps on ideal slabs, and no forecast of whether or where a film grows, even where the methods agree. A rule that we built on such steps called 22 of 50 published cases of selective deposition rightly (44%), where always saying “no selectivity” gets 25.", "The Si₃N₄ slab isn't in its lowest form. The values here count from the slab as it was prepared, unless they say otherwise."], "doubts": ["This is one patch of 1.2 nm² of one glass, whose sites differ from each other and from other patches'. Its top has tetrahedra that share an edge, which may be unusually reactive."], "on_the_full_layer": {"the_layer_alone": {"room_above_the_roomiest_site_Å": 4.1, "gap_eV": {"r²SCAN+rVV10": 3.69, "HSE06-D3(BJ)": 4.22}, "band_edges_from_the_vacuum_eV": {"r²SCAN+rVV10": {"highest_filled": -4.24, "lowest_empty": -0.55}, "HSE06-D3(BJ)": {"highest_filled": -4.87, "lowest_empty": -0.65}}, "dipole_e_Å": 0.66}, "binding": {"value": {"quantity": "adsorption energy of the whole precursor, which is negative where it binds", "eV": {"r²SCAN+rVV10": -1.62, "HSE06-D3(BJ)": -1.88, "optB88-vdW": -1.62, "rev-vdW-DF2": -1.31, "ωB97M-V": -1.94}, "agreement": "The slab's 5 methods with dispersion agree on the sign, and span 0.63 eV, or 39% of r²SCAN+rVV10's value."}, "held_by": "bonding of its Hf to the face's N and hydrogen bonding of its Cl to the face's H", "shortest_distances_Å": {"its Cl to the face's H": 2.49, "its Hf to the face's N": 2.31}, "height_of_its_Hf_above_the_undisturbed_layer's_highest_heavy_atom_Å": -4.1, "bader_charge_of_the_bound_molecule_e": -0.14}, "reactions": [{"sort": "exchange of its Cl with the face's N–H", "equation": "N–H* + HfCl₄ → N–HfCl₃* + HCl"}, {"sort": "an attack across the B–N bond that anchors the inhibitor", "equation": "N–[C₆H₁₂BO₂]* + HfCl₄ → N–HfCl₃* + [C₆H₁₂BO₂]Cl", "outcome": "DFT converged a saddle. On the way in between the inhibitors, the potential found no hump that lay above both its own top of the reaction and a level 1.1 eV under the gas.", "doubts": ["Some of these results are doubtful; see the notes after them."], "values": [{"quantity": "energy of the saddle, from the layer and the gas apart", "eV": {"r²SCAN+rVV10": 0.09, "HSE06-D3(BJ)": -0.12, "optB88-vdW": 0.07, "rev-vdW-DF2": 0.36, "ωB97M-V": -0.19}, "agreement": "The slab's 5 methods with dispersion disagree on the sign, and span 0.55 eV, about a value near zero."}, {"quantity": "barrier, from the bound precursor to the saddle", "eV": {"r²SCAN+rVV10": 1.71, "HSE06-D3(BJ)": 1.76, "optB88-vdW": 1.69, "rev-vdW-DF2": 1.67, "ωB97M-V": 1.75}, "agreement": "The slab's 5 methods with dispersion span 0.09 eV, or 5% of r²SCAN+rVV10's value."}, {"quantity": "reaction energy with all the products on the surface, from the layer and the gas apart", "eV": {"r²SCAN+rVV10": -1.13, "HSE06-D3(BJ)": -1.41, "optB88-vdW": -1.21, "rev-vdW-DF2": -0.91, "ωB97M-V": -1.35}, "agreement": "The slab's 5 methods with dispersion agree on the sign, and span 0.50 eV, or 44% of r²SCAN+rVV10's value."}, {"quantity": "reaction energy with its last product in the gas, from the layer and the gas apart", "eV": {"r²SCAN+rVV10": -0.18, "HSE06-D3(BJ)": -0.34, "optB88-vdW": 0.03, "rev-vdW-DF2": -0.02, "ωB97M-V": -0.26}, "agreement": "The slab's 5 methods with dispersion lie on both sides of zero, and span 0.37 eV, or 206% of r²SCAN+rVV10's value."}], "states": [{"state": "the reaction's top", "energy_eV": 0.09, "lengths_Å": {"B125–Cl147": 1.85, "Hf146–N102": 2.13, "B125–N102": 2.28, "Hf146–Cl147": 3.78}, "height_of_its_Hf_above_the_undisturbed_layer's_highest_heavy_atom_Å": -3.6, "bonded_neighbours_Å": {"N102": "H103 1.03, Si71 1.74, Hf146 2.13", "B125": "O126 1.38, O133 1.38, Cl147 1.85", "Hf146": "N102 2.13, N90 2.34, N96 2.40, Cl149 2.34, Cl148 2.38, Cl150 2.49", "Cl147": "B125 1.85"}, "bader_charges_e": {"N102": -1.76, "B125": 2.27, "Hf146": 2.53, "Cl147": -0.74}, "gap_eV": {"r²SCAN+rVV10": 3.44, "HSE06-D3(BJ)": 4.5}, "dipole_e_Å": -0.2}, {"state": "the products on the surface", "energy_eV": -1.13, "lengths_Å": {"B125–Cl147": 1.78, "Hf146–N102": 2.05, "B125–N102": 4.78, "Hf146–Cl147": 4.96}, "height_of_its_Hf_above_the_undisturbed_layer's_highest_heavy_atom_Å": -3.6, "bonded_neighbours_Å": {"N102": "H103 1.02, Si71 1.70, Hf146 2.05", "B125": "O126 1.34, O133 1.35, Cl147 1.78", "Hf146": "N102 2.05, N90 2.32, N96 2.41, Cl148 2.37, Cl149 2.41, Cl150 2.48", "Cl147": "B125 1.78"}, "bader_charges_e": {"N102": -1.8, "B125": 2.33, "Hf146": 2.53, "Cl147": -0.75}, "gap_eV": {"r²SCAN+rVV10": 3.64, "HSE06-D3(BJ)": 4.66}, "dipole_e_Å": -0.12}, {"state": "the surface without what leaves", "energy_eV": -0.18, "lengths_Å": {"Hf146–N102": 2.04}, "height_of_its_Hf_above_the_undisturbed_layer's_highest_heavy_atom_Å": -3.6, "bonded_neighbours_Å": {"N102": "H103 1.02, Si71 1.70, Hf146 2.04", "Hf146": "N102 2.04, N90 2.38, N96 2.43, Cl148 2.37, Cl149 2.38, Cl150 2.48"}, "bader_charges_e": {"N102": -1.8, "Hf146": 2.52}, "gap_eV": {"r²SCAN+rVV10": 3.7, "HSE06-D3(BJ)": 4.71}, "dipole_e_Å": -0.44}], "notes_on_the_results": {"doubts": ["Its saddle wasn't followed down to the reactants and the products."]}}], "rates": {"celsius": [150, 250, 350], "gas_pressure_Pa": 10, "log10_collisions_with_a_site_per_second": [4.2, 4.1, 4.1], "the_whole_molecule": {"vibrations": "estimated", "entropy_of_adsorption_J_per_mol_K_at_250_C_and_1_bar": -200, "desorption": {"log10_prefactor_per_second_at_250_C": 18.3, "arrhenius_activation_energy_eV_at_250_C": {"r²SCAN+rVV10": 1.64, "rev-vdW-DF2": 1.33, "optB88-vdW": 1.64, "HSE06-D3(BJ)": 1.9, "ωB97M-V": 1.96}, "log10_rate_constant_per_second": {"r²SCAN+rVV10": [-1.2, 2.5, 5.0], "rev-vdW-DF2": [2.5, 5.5, 7.6], "optB88-vdW": [-1.2, 2.5, 5.1], "HSE06-D3(BJ)": [-4.3, 0.1, 3.0], "ωB97M-V": [-5.0, -0.5, 2.5], "spread": [7.5, 6.0, 5.1]}}, "log10_share_of_sites_taken_if_it_did_not_react": {"r²SCAN+rVV10": [0.0, 0.0, -1.0], "rev-vdW-DF2": [0.0, -1.5, -3.5], "optB88-vdW": [0.0, 0.0, -1.0], "HSE06-D3(BJ)": [0.0, 0.0, 0.0], "ωB97M-V": [0.0, 0.0, 0.0], "spread": [0.0, 1.5, 3.5]}}, "reactions": [{"equation": "N–H* + HfCl₄ → N–HfCl₃* + HCl"}, {"equation": "N–[C₆H₁₂BO₂]* + HfCl₄ → N–HfCl₃* + [C₆H₁₂BO₂]Cl, where the inhibitor's group is in square brackets", "vibrations": "estimated", "over_its_transition_state_from_the_bound_molecule": {"log10_prefactor_per_second_at_250_C": 13.1, "log10_rate_constant_per_second": {"r²SCAN+rVV10": [-7.8, -3.8, -1.1], "rev-vdW-DF2": [-7.2, -3.4, -0.7], "optB88-vdW": [-7.5, -3.6, -0.9], "HSE06-D3(BJ)": [-8.4, -4.3, -1.5], "ωB97M-V": [-8.3, -4.2, -1.4], "spread": [1.2, 0.9, 0.8]}}, "log10_rate_per_site_per_second_if_it_were_the_only_reaction": {"r²SCAN+rVV10": [-7.8, -3.8, -2.1], "rev-vdW-DF2": [-7.3, -4.8, -4.2], "optB88-vdW": [-7.5, -3.6, -1.9], "HSE06-D3(BJ)": [-8.4, -4.3, -1.5], "ωB97M-V": [-8.3, -4.2, -1.4], "spread": [1.1, 1.2, 2.8]}}]}}, "on_the_layer_with_one_molecule_missing": {"the_layer_alone": {"room_above_the_roomiest_site_Å": 5.7, "gap_eV": {"r²SCAN+rVV10": 3.78, "HSE06-D3(BJ)": 4.36}, "band_edges_from_the_vacuum_eV": {"r²SCAN+rVV10": {"highest_filled": -4.38, "lowest_empty": -0.59}, "HSE06-D3(BJ)": {"highest_filled": -5.0, "lowest_empty": -0.65}}, "dipole_e_Å": 0.58}, "binding": {"value": {"quantity": "adsorption energy of the whole precursor, which is negative where it binds", "eV": {"r²SCAN+rVV10": -2.05, "HSE06-D3(BJ)": -2.31, "optB88-vdW": -2.04, "rev-vdW-DF2": -1.79, "ωB97M-V": -2.21}, "agreement": "The slab's 5 methods with dispersion agree on the sign, and span 0.52 eV, or 25% of r²SCAN+rVV10's value."}, "held_by": "bonding of its Hf to the face's N and hydrogen bonding of its Cl to the face's H", "shortest_distances_Å": {"its Cl to the face's H": 2.19, "its Hf to the face's N": 2.39}, "height_of_its_Hf_above_the_undisturbed_layer's_highest_heavy_atom_Å": -2.2, "bader_charge_of_the_bound_molecule_e": -0.15}, "reactions": [{"sort": "exchange of its Cl with the face's N–H", "equation": "N–H* + HfCl₄ → N–HfCl₃* + HCl", "outcome": "DFT converged a saddle, which in the learned potential leads from the whole precursor to the products. On the way in between the inhibitors, the potential found no hump that lay above both its own top of the reaction and a level 1.1 eV under the gas.", "values": [{"quantity": "energy of the saddle, from the layer and the gas apart", "eV": {"r²SCAN+rVV10": -1.22, "HSE06-D3(BJ)": -1.43, "optB88-vdW": -1.19, "rev-vdW-DF2": -0.97, "ωB97M-V": -1.29}, "agreement": "The slab's 5 methods with dispersion agree on the sign, and span 0.46 eV, or 38% of r²SCAN+rVV10's value."}, {"quantity": "barrier, from the bound precursor to the saddle", "eV": {"r²SCAN+rVV10": 0.83, "HSE06-D3(BJ)": 0.87, "optB88-vdW": 0.84, "rev-vdW-DF2": 0.82, "ωB97M-V": 0.92}, "agreement": "The slab's 5 methods with dispersion span 0.10 eV, or 12% of r²SCAN+rVV10's value."}, {"quantity": "that top less the same reaction's on the clean face, each from its own reactants apart, in its own cell and at its own best site, which needn't be the same one", "eV": {"r²SCAN+rVV10": 0.06, "HSE06-D3(BJ)": 0.06, "optB88-vdW": 0.03, "rev-vdW-DF2": 0.09, "ωB97M-V": 0.03}, "agreement": "The slab's 5 methods with dispersion agree on the sign, and span 0.06 eV, about a value near zero."}, {"quantity": "reaction energy with all the products on the surface, from the layer and the gas apart", "eV": {"r²SCAN+rVV10": -1.33, "HSE06-D3(BJ)": -1.56, "optB88-vdW": -1.33, "rev-vdW-DF2": -1.1, "ωB97M-V": -1.44}, "agreement": "The slab's 5 methods with dispersion agree on the sign, and span 0.46 eV, or 35% of r²SCAN+rVV10's value."}, {"quantity": "reaction energy with its last product in the gas, from the layer and the gas apart", "eV": {"r²SCAN+rVV10": -0.76, "HSE06-D3(BJ)": -0.97, "optB88-vdW": -0.72, "rev-vdW-DF2": -0.55, "ωB97M-V": -0.98}, "agreement": "The slab's 5 methods with dispersion agree on the sign, and span 0.43 eV, or 57% of r²SCAN+rVV10's value."}], "states": [{"state": "the reaction's top", "energy_eV": -1.22, "lengths_Å": {"Hf126–N102": 2.14, "N102–H104": 1.49, "Hf126–Cl127": 4.16, "H104–Cl127": 1.44, "H104–N56": 4.01}, "height_of_its_Hf_above_the_undisturbed_layer's_highest_heavy_atom_Å": -2.7, "bonded_neighbours_Å": {"N56": "Si51 1.71, Si60 1.71, Si62 1.81", "N102": "H103 1.03, Si71 1.74, Hf126 2.14", "H104": "Cl127 1.44", "Hf126": "N102 2.14, N96 2.38, N90 2.43, Cl129 2.35, Cl130 2.36, Cl128 2.43", "Cl127": "H104 1.44"}, "bader_charges_e": {"N56": -2.38, "N102": -1.75, "H104": 0.42, "Hf126": 2.52, "Cl127": -0.57}, "gap_eV": {"r²SCAN+rVV10": 3.45, "HSE06-D3(BJ)": 4.48}, "dipole_e_Å": -0.51}, {"state": "the products on the surface", "energy_eV": -1.33, "lengths_Å": {"Hf126–N102": 2.06, "N102–H104": 2.91, "Hf126–Cl127": 5.11, "H104–Cl127": 1.38, "H104–N56": 3.21}, "height_of_its_Hf_above_the_undisturbed_layer's_highest_heavy_atom_Å": -2.7, "bonded_neighbours_Å": {"N56": "Si60 1.70, Si51 1.71, Si62 1.81", "N102": "H103 1.02, Si71 1.69, Hf126 2.06", "H104": "Cl127 1.38", "Hf126": "N102 2.06, N96 2.40, N90 2.44, Cl130 2.37, Cl129 2.37, Cl128 2.47", "Cl127": "H104 1.38"}, "bader_charges_e": {"N56": -2.39, "N102": -1.79, "H104": 0.41, "Hf126": 2.51, "Cl127": -0.51}, "gap_eV": {"r²SCAN+rVV10": 3.82, "HSE06-D3(BJ)": 4.84}, "dipole_e_Å": -0.64}, {"state": "the surface without what leaves", "energy_eV": -0.76, "lengths_Å": {"Hf126–N102": 2.05}, "height_of_its_Hf_above_the_undisturbed_layer's_highest_heavy_atom_Å": -2.7, "bonded_neighbours_Å": {"N56": "Si60 1.71, Si51 1.71, Si62 1.81", "N102": "H103 1.02, Si71 1.70, Hf126 2.05", "Hf126": "N102 2.05, N96 2.40, N90 2.42, Cl130 2.37, Cl129 2.38, Cl128 2.47"}, "bader_charges_e": {"N56": -2.39, "N102": -1.79, "Hf126": 2.51}, "gap_eV": {"r²SCAN+rVV10": 3.65, "HSE06-D3(BJ)": 4.67}, "dipole_e_Å": -0.44}], "positions_Å": {"the reaction's top": "Si51 3.68 2.44 11.61; N56 4.75 1.26 12.23; Si60 3.79 -0.15 12.28; Si62 6.46 1.76 12.59; Si71 1.31 1.40 13.26; N90 -1.56 3.02 13.99; N96 1.39 4.78 14.02; N102 0.99 1.86 14.90; H103 0.68 1.04 15.44; H104 2.39 1.82 15.42; Hf126 0.09 3.65 15.66; Cl127 3.75 1.68 15.90; Cl128 -1.20 5.70 15.52; Cl129 1.73 4.37 17.17; Cl130 -1.43 2.80 17.24"}}, {"sort": "an attack across the B–N bond that anchors the inhibitor", "equation": "N–[C₆H₁₂BO₂]* + HfCl₄ → N–HfCl₃* + [C₆H₁₂BO₂]Cl", "outcome": "DFT converged a saddle, which in the learned potential leads from the whole precursor to the products. On the way in between the inhibitors, the potential found no hump that lay above both its own top of the reaction and a level 1.1 eV under the gas.", "values": [{"quantity": "energy of the saddle, from the layer and the gas apart", "eV": {"r²SCAN+rVV10": 0.31, "HSE06-D3(BJ)": 0.06, "optB88-vdW": 0.3, "rev-vdW-DF2": 0.53, "ωB97M-V": 0.04}, "agreement": "The slab's 5 methods with dispersion agree on the sign, and span 0.49 eV, or 158% of r²SCAN+rVV10's value."}, {"quantity": "barrier, from the bound precursor to the saddle", "eV": {"r²SCAN+rVV10": 2.36, "HSE06-D3(BJ)": 2.37, "optB88-vdW": 2.33, "rev-vdW-DF2": 2.32, "ωB97M-V": 2.25}, "agreement": "The slab's 5 methods with dispersion span 0.12 eV, or 5% of r²SCAN+rVV10's value."}, {"quantity": "reaction energy with all the products on the surface, from the layer and the gas apart", "eV": {"r²SCAN+rVV10": -0.46, "HSE06-D3(BJ)": -0.74, "optB88-vdW": -0.51, "rev-vdW-DF2": -0.27, "ωB97M-V": -0.68}, "agreement": "The slab's 5 methods with dispersion agree on the sign, and span 0.47 eV, or 102% of r²SCAN+rVV10's value."}, {"quantity": "reaction energy with its last product in the gas, from the layer and the gas apart", "eV": {"r²SCAN+rVV10": 0.25, "HSE06-D3(BJ)": 0.05, "optB88-vdW": 0.39, "rev-vdW-DF2": 0.38, "ωB97M-V": 0.13}, "agreement": "The slab's 5 methods with dispersion agree on the sign, and span 0.34 eV, or 136% of r²SCAN+rVV10's value."}], "states": [{"state": "the reaction's top", "energy_eV": 0.31, "lengths_Å": {"B105–Cl127": 1.83, "Hf126–N72": 2.16, "B105–N72": 2.27, "Hf126–Cl127": 3.48}, "height_of_its_Hf_above_the_undisturbed_layer's_highest_heavy_atom_Å": -3.6, "bonded_neighbours_Å": {"N72": "Si69 1.78, Si59 1.82, Hf126 2.16", "B105": "O106 1.37, O113 1.39, Cl127 1.83", "Hf126": "N72 2.16, N96 2.33, N57 2.69, Cl129 2.36, Cl128 2.38, Cl130 2.45", "Cl127": "B105 1.83"}, "bader_charges_e": {"N72": -2.13, "B105": 2.28, "Hf126": 2.51, "Cl127": -0.75}, "gap_eV": {"r²SCAN+rVV10": 3.22, "HSE06-D3(BJ)": 4.24}, "dipole_e_Å": -0.1}, {"state": "the products on the surface", "energy_eV": -0.46, "lengths_Å": {"B105–Cl127": 1.75, "Hf126–N72": 2.07, "B105–N72": 4.48, "Hf126–Cl127": 5.12}, "height_of_its_Hf_above_the_undisturbed_layer's_highest_heavy_atom_Å": -3.6, "bonded_neighbours_Å": {"N72": "Si69 1.76, Si59 1.77, Hf126 2.07", "B105": "O106 1.35, O113 1.37, Cl127 1.75", "Hf126": "N72 2.07, N96 2.35, N57 2.70, Cl129 2.35, Cl128 2.38, Cl130 2.49", "Cl127": "B105 1.75"}, "bader_charges_e": {"N72": -2.16, "B105": 2.32, "Hf126": 2.49, "Cl127": -0.75}, "gap_eV": {"r²SCAN+rVV10": 3.32, "HSE06-D3(BJ)": 4.33}, "dipole_e_Å": -0.2}, {"state": "the surface without what leaves", "energy_eV": 0.25, "lengths_Å": {"Hf126–N72": 2.05}, "height_of_its_Hf_above_the_undisturbed_layer's_highest_heavy_atom_Å": -3.6, "bonded_neighbours_Å": {"N72": "Si69 1.76, Si59 1.77, Hf126 2.05", "Hf126": "N72 2.05, N96 2.36, N57 2.78, Cl129 2.35, Cl128 2.37, Cl130 2.51"}, "bader_charges_e": {"N72": -2.16, "Hf126": 2.49}, "gap_eV": {"r²SCAN+rVV10": 3.42, "HSE06-D3(BJ)": 4.43}, "dipole_e_Å": -0.48}]}], "rates": {"celsius": [150, 250, 350], "gas_pressure_Pa": 10, "log10_collisions_with_a_site_per_second": [4.2, 4.1, 4.1], "the_whole_molecule": {"vibrations": "estimated", "entropy_of_adsorption_J_per_mol_K_at_250_C_and_1_bar": -216, "desorption": {"log10_prefactor_per_second_at_250_C": 19.2, "arrhenius_activation_energy_eV_at_250_C": {"r²SCAN+rVV10": 2.06, "rev-vdW-DF2": 1.8, "optB88-vdW": 2.04, "HSE06-D3(BJ)": 2.32, "ωB97M-V": 2.22}, "log10_rate_constant_per_second": {"r²SCAN+rVV10": [-5.4, -0.7, 2.5], "rev-vdW-DF2": [-2.3, 1.8, 4.6], "optB88-vdW": [-5.2, -0.5, 2.6], "HSE06-D3(BJ)": [-8.4, -3.2, 0.4], "ωB97M-V": [-7.3, -2.2, 1.2], "spread": [6.1, 5.0, 4.2]}}, "log10_share_of_sites_taken_if_it_did_not_react": {"r²SCAN+rVV10": [0.0, 0.0, 0.0], "rev-vdW-DF2": [0.0, 0.0, -0.6], "optB88-vdW": [0.0, 0.0, 0.0], "HSE06-D3(BJ)": [0.0, 0.0, 0.0], "ωB97M-V": [0.0, 0.0, 0.0], "spread": [0.0, 0.0, 0.6]}}, "reactions": [{"equation": "N–H* + HfCl₄ → N–HfCl₃* + HCl", "vibrations": "calculated and from the clean face and estimated", "over_its_transition_state_from_the_bound_molecule": {"log10_prefactor_per_second_at_250_C": 13.1, "arrhenius_activation_energy_eV_at_250_C": {"r²SCAN+rVV10": 0.82, "rev-vdW-DF2": 0.81, "optB88-vdW": 0.83, "HSE06-D3(BJ)": 0.87, "ωB97M-V": 0.91}, "log10_rate_constant_per_second": {"r²SCAN+rVV10": [3.3, 5.2, 6.5], "rev-vdW-DF2": [3.5, 5.3, 6.6], "optB88-vdW": [3.2, 5.1, 6.4], "HSE06-D3(BJ)": [2.8, 4.8, 6.1], "ωB97M-V": [2.3, 4.3, 5.8], "spread": [1.2, 1.0, 0.8]}}, "log10_reverse_rate_constant_per_second": {"r²SCAN+rVV10": [10.9, 11.1, 11.3], "rev-vdW-DF2": [10.8, 11.0, 11.2], "optB88-vdW": [10.6, 10.9, 11.0], "HSE06-D3(BJ)": [10.8, 11.0, 11.1], "ωB97M-V": [10.5, 10.8, 10.9], "spread": [0.4, 0.3, 0.4]}, "desorption_of_its_by_product": {"log10_prefactor_per_second_at_250_C": 15.8, "arrhenius_activation_energy_eV_at_250_C": {"r²SCAN+rVV10": 0.52, "rev-vdW-DF2": 0.49, "optB88-vdW": 0.55, "HSE06-D3(BJ)": 0.53, "ωB97M-V": 0.41}, "log10_rate_constant_per_second": {"r²SCAN+rVV10": [9.6, 10.8, 11.6], "rev-vdW-DF2": [9.9, 11.1, 11.8], "optB88-vdW": [9.2, 10.5, 11.3], "HSE06-D3(BJ)": [9.5, 10.7, 11.5], "ωB97M-V": [10.9, 11.8, 12.5], "spread": [1.7, 1.3, 1.2]}}, "log10_chance_that_a_colliding_molecule_reacts_before_it_leaves": {"r²SCAN+rVV10": [0.0, 0.0, 0.0], "rev-vdW-DF2": [0.0, 0.0, 0.0], "optB88-vdW": [0.0, 0.0, 0.0], "HSE06-D3(BJ)": [0.0, 0.0, 0.0], "ωB97M-V": [0.0, 0.0, 0.0], "spread": [0.0, 0.0, 0.0]}, "log10_rate_per_site_per_second_if_it_were_the_only_reaction": {"r²SCAN+rVV10": [2.0, 4.0, 4.1], "rev-vdW-DF2": [2.6, 4.1, 4.1], "optB88-vdW": [1.8, 4.0, 4.1], "HSE06-D3(BJ)": [1.5, 3.9, 4.1], "ωB97M-V": [2.1, 3.9, 4.1], "spread": [1.1, 0.2, 0.0]}}, {"equation": "N–[C₆H₁₂BO₂]* + HfCl₄ → N–HfCl₃* + [C₆H₁₂BO₂]Cl, where the inhibitor's group is in square brackets", "vibrations": "estimated", "over_its_transition_state_from_the_bound_molecule": {"log10_prefactor_per_second_at_250_C": 13.1, "log10_rate_constant_per_second": {"r²SCAN+rVV10": [-15.5, -10.1, -6.3], "rev-vdW-DF2": [-15.1, -9.7, -6.0], "optB88-vdW": [-15.2, -9.8, -6.1], "HSE06-D3(BJ)": [-15.7, -10.2, -6.4], "ωB97M-V": [-14.3, -9.0, -5.5], "spread": [1.4, 1.2, 0.9]}}, "log10_rate_per_site_per_second_if_it_were_the_only_reaction": {"r²SCAN+rVV10": [-15.5, -10.1, -6.3], "rev-vdW-DF2": [-15.1, -9.7, -6.7], "optB88-vdW": [-15.2, -9.8, -6.1], "HSE06-D3(BJ)": [-15.7, -10.2, -6.4], "ωB97M-V": [-14.3, -9.0, -5.5], "spread": [1.4, 1.2, 1.2]}}]}}, "run_times": ["annealing of the layer with the learned potential PET-MAD and D3(BJ), 2 runs (125 to 145 atoms): 356 to 860 s each on 16 vCPUs (AMD EPYC, Intel Xeon).", "search for the precursor's poses on the layer with the learned potential PET-MAD and D3(BJ), 2 runs (130 to 150 atoms): 683 to 870 s each on 16 vCPUs (AMD EPYC, Intel Xeon).", "search for the precursor's reaction in the layer with the learned potential PET-MAD and D3(BJ), 4 runs (130 to 150 atoms): 2,488 to 4,207 s each on 16 vCPUs (AMD EPYC, Intel Xeon).", "r²SCAN+rVV10 relaxation of a molecule in the DFT code, with the learned potential PET-MAD choosing the steps, 4 runs (2 to 22 atoms): 15 to 95 s each on 8 vCPUs (AMD EPYC, Intel Xeon).", "r²SCAN+rVV10 single point of a molecule in the DFT code, with a search for lower electronic states, 4 runs (2 to 22 atoms): 16 to 108 s each on 8 vCPUs (AMD EPYC, Intel Xeon).", "r²SCAN+rVV10 relaxation, with the learned potential PET-MAD choosing the steps, 19 runs (108 to 150 atoms): 22 to 183 s each on 16 vCPUs (AMD EPYC, Intel Xeon).", "anneals by molecular dynamics, and relaxations with a learned potential, and not DFT, 6 runs (130 to 150 atoms): 129 to 208 s each on one shared H100.", "r²SCAN+rVV10 single point, with a search for lower electronic states, 18 runs (108 to 150 atoms): 44 to 252 s each on 16 vCPUs (AMD EPYC, Intel Xeon).", "r²SCAN+rVV10 held relaxation, with the learned potential PET-MAD choosing the steps (150 atoms): 105 s on 16 vCPUs (Intel Xeon).", "r²SCAN+rVV10 search for a saddle in the DFT code, with the learned potential PET-MAD choosing the steps, 5 runs (130 to 150 atoms): 50 to 524 s each on 16 vCPUs (AMD EPYC, Intel Xeon).", "rev-vdW-DF2 single point, with a search for lower electronic states, 2 runs (125 to 145 atoms): 68 to 82 s each on 16 vCPUs (AMD EPYC, Intel Xeon).", "optB88-vdW single point, with a search for lower electronic states, 2 runs (125 to 145 atoms): 39 to 110 s each on 16 vCPUs (AMD EPYC).", "HSE06-D3(BJ) single point, with a search for lower electronic states, 2 runs (125 to 145 atoms): 135 to 153 s each on 16 vCPUs (AMD EPYC).", "ωB97M-V single point, with a search for lower electronic states, 2 runs (125 to 145 atoms): 350 to 1,693 s each on 16 vCPUs (AMD EPYC, Intel Xeon).", "rev-vdW-DF2 single point of a molecule in the DFT code, with a search for lower electronic states, 4 runs (2 to 22 atoms): 15 to 67 s each on 8 vCPUs (AMD EPYC, Intel Xeon).", "optB88-vdW single point of a molecule in the DFT code, with a search for lower electronic states, 4 runs (2 to 22 atoms): 11 to 53 s each on 8 vCPUs (AMD EPYC).", "HSE06-D3(BJ) single point of a molecule in the DFT code, with a search for lower electronic states, 2 runs (2 to 5 atoms): 14 to 31 s each on 8 vCPUs (AMD EPYC).", "ωB97M-V single point of a molecule in the DFT code, with a search for lower electronic states, 2 runs (2 to 5 atoms): 35 to 54 s each on 8 vCPUs (AMD EPYC).", "HSE06-D3(BJ) single point of a molecule in the DFT code, with a search for lower electronic states, 2 runs (22 atoms): 107 to 136 s each on 16 vCPUs (Intel Xeon).", "ωB97M-V single point of a molecule in the DFT code, with a search for lower electronic states, 2 runs (22 atoms): 88 to 98 s each on 16 vCPUs (AMD EPYC, Intel Xeon).", "rev-vdW-DF2 single points on 9 structures in the DFT code, with a search for lower electronic states (150 atoms): 1,429 s on 16 vCPUs (Intel Xeon).", "optB88-vdW single points on 9 structures in the DFT code, with a search for lower electronic states (150 atoms): 1,185 s on 16 vCPUs (Intel Xeon).", "HSE06-D3(BJ) single points on 9 structures in the DFT code, with a search for lower electronic states (150 atoms): 4,018 s on 16 vCPUs (Intel Xeon).", "ωB97M-V single points on 9 structures in the DFT code, with a search for lower electronic states (150 atoms): 15,967 s on 16 vCPUs (Intel Xeon).", "r²SCAN+rVV10 force constants by finite differences in the DFT code, 5 runs (125 to 150 atoms): 345 to 1,048 s each on 16 vCPUs (AMD EPYC, Intel Xeon).", "r²SCAN+rVV10 force constants by finite differences in the DFT code (5 atoms): 127 s on 8 vCPUs (AMD EPYC).", "rev-vdW-DF2 single points on 7 structures in the DFT code, with a search for lower electronic states (130 atoms): 508 s on 16 vCPUs (AMD EPYC).", "optB88-vdW single points on 7 structures in the DFT code, with a search for lower electronic states (130 atoms): 433 s on 16 vCPUs (AMD EPYC).", "HSE06-D3(BJ) single points on 7 structures in the DFT code, with a search for lower electronic states (130 atoms): 2,350 s on 16 vCPUs (Intel Xeon).", "ωB97M-V single points on 7 structures in the DFT code, with a search for lower electronic states (130 atoms): 15,018 s on 16 vCPUs (Intel Xeon)."]}